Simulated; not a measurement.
{"formula": "NiO", "space_group": "Fm-3m", "property": "core-level binding energy in X-ray photoemission", "of": {"line": "Ni 2p3/2"}, "method": {"name": "HSE06 without the valence electrons' spin–orbit coupling, with a core electron taken out of one atom in a supercell of 64 atoms, and the valence electrons relaxed (ΔSCF)", "program": "dft", "known_error": "In our tests without moments, this calculation in HSE06 put 15 measured lines of elements past Ti too low by 0.4 to 2.8 eV, so only differences between one element's crystals should be set against measurements."}, "notes": ["Counted from the valence band's top, an energy tells as much of that top as of the atom's charge, and a spectrum that is counted from the Fermi level would lie higher.", "Whether the hole leaves its atom in the same spin state wasn't checked.", "The energies are the calculation's own, with no measured line to set their scale. In the supercell, the DFT code's search for a lower state of the electrons was off. Satellites, vibrations and surfaces are left out.", "The remaining notes are on the crystal's structure and ground state.", "In our tests on oxides of divalent Mn or Ni, the gap in r²SCAN with a U was mostly too narrow, by up to 1.8 eV.", "r²SCAN+U can choose the wrong magnetic order, or give one to a crystal that really has none."], "caution": "The crystal's structure or ground state is in some doubt; see the notes after the results.", "values": {"binding_energy_from_the_valence_band_top_eV": 851.1, "counted_from": "the valence band's top"}, "structure": {"cell": {"a": 4.183}, "sites": [["Ni", "4a", 0, 0, 0], ["O", "4b", 0.5, 0.5, 0.5]], "relaxed_in": "r²SCAN+U (U = 2.4 eV on Ni)", "starting_structure": "a measured one from the Crystallography Open Database"}, "ground_state": {"method": "r²SCAN+U", "program": "dft", "energy_above_hull_meV_per_atom": 0, "magnetic_order": "antiferromagnetic"}, "notes_on_the_results": {"notes": ["The same calculation in plain r²SCAN gives 855.91 eV. Part of that difference is the core's own, and alike in all of the element's crystals.", "The spins were started in the crystal's antiferromagnetic order, but without its U. The calculated moment on Ni, if it is real, would split the line into a multiplet. The hole's spin is lined up with it in the cheaper way, and only that one energy is given.", "The hole leaves the supercell charged. The DFT code adds 0.42 eV for its periodic images, with the electrons' permittivity of 5.8 that it gives in PBEsol+U.", "The remaining notes are on the crystal's structure and ground state.", "The lowest calculated mixture of competing phases rests on the fitted energy of Ni, with which that metal's compounds are usually off by 0.1 eV for each of its atoms, and seldom by over 0.3. Alloys and other metal-rich compounds of Ni are left out in r²SCAN+U, and one of them might lower the mixture."]}, "run_times": {"this_property": ["HSE06 single point (4 atoms, 128 k-points, spin-polarised): 7 s on 16 vCPUs (AMD EPYC).", "PBEsol+U DFPT permittivity and Born charges with their ground state (4 atoms, 256 k-points, 256-point k-mesh for the field's response in a reduced basis, spin-polarised): 65 s on 4 vCPUs (AMD EPYC).", "pydefect, image-charge correction: 2 s on 4 vCPUs (AMD EPYC).", "HSE06 ΔSCF core-level binding energy from a ground state and a core-hole run (64 atoms, 2×2×2 k-mesh, spin-polarised): 23 min on 16 vCPUs (AMD EPYC).", "r²SCAN+U single point (4 atoms, 128 k-points, spin-polarised): 5 s on 4 vCPUs (AMD EPYC).", "r²SCAN single point (4 atoms, 128 k-points, spin-polarised): 5 s on 4 vCPUs (AMD EPYC).", "r²SCAN ΔSCF core-level binding energy from a ground state and a core-hole run (64 atoms, 2×2×2 k-mesh, spin-polarised): 69 s on 16 vCPUs (AMD EPYC).", "Together these used 6.6 vCPU-hours."]}}